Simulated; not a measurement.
{"formula": "TmVO4", "space_group": "I4_1/a", "property": "Bader charges", "method": {"name": "r²SCAN, with Bader's analysis of the density", "program": "our DFT code", "known_error": "In our tests on ten compounds of lanthanides with 4f in the core, our DFT code's charge on the lanthanide was 0.03 to 0.08 e higher than VASP's, and no other element's differed by more."}, "notes": ["A Bader charge is not an oxidation state: in a salt it's usually smaller, and in an alloy it also counts how the atoms share the space.", "Our own script averages the atoms' charges, and gives any maximum of the density on a bond between two like atoms of a non-metal or metalloid to those atoms.", "The remaining notes are on the crystal's structure and ground state.", "Tm is calculated as trivalent, with its 4f electrons held in the core, so their moment and levels are left out. Its PAW file is pslibrary's, regenerated with an added f projector that was set by agreement with VASP.", "Tm's empty 4f level may really lie below the conduction band, and narrow the gap.", "The gap in r²SCAN is usually too narrow, unless a real 4f level lies inside it."], "caution": "The crystal's structure or ground state is in some doubt; see the notes after the results.", "structure": {"origin_choice": 2, "cell": {"a": 4.972, "c": 10.996}, "sites": [["Tm", "4a", 0, 0.25, 0.125], ["V", "4b", 0, 0.25, 0.625], ["O", "16f", 0.1494, 0.006, 0.2938]], "relaxed_in": "r²SCAN", "starting_structure": "a calculated one from the Open Quantum Materials Database"}, "values": {"mean_charges_e": {"Tm": 2.29, "V": 2.31, "O": -1.15}, "mean_basin_volumes_Å3": {"Tm": 11.7, "V": 6.8, "O": 12.4}}, "ground_state": {"method": "r²SCAN", "program": "our DFT code", "energy_above_hull_meV_per_atom": 22, "magnetic_order_without_4f_moments": "none"}, "notes_on_the_results": {"notes": ["The remaining notes are on the crystal's structure and ground state.", "The crystal lies 22 meV per atom above another structure of this formula, one from the Materials Project in space group I4_1/amd."]}, "run_times": {"this_property": ["Our DFT code, r²SCAN single point with Bader charges (12 atoms, 288 k-points): 15 s on 4 vCPUs (AMD EPYC)."]}}